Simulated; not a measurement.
{"material": "amorphous SiO₂/largely crystalline HfO₂ with an oxide layer of 75% Ca and 25% Mg", "family": "dipole layers between amorphous silica and largely crystalline hafnia", "design": {"dopant": "Ca", "codopant": "Mg", "share": 25}, "added_cations_1e14_per_cm2": {"Ca": 5.44, "Mg": 1.81}, "method": "Learned potentials made this structure. NEP89 quenched the two films, and PET-MAD relaxed them, and then, with every mass set to 25 u, melted the middle of the stack at 5000 K, held it at 3200 K for 4.5 ps, cooled it to 1400 K in 9 ps and then to 100 K, and relaxed it. r²SCAN at 500 eV (PAW, Γ point, dipole correction) then relaxed it for up to 12 steps, towards 0.12 eV/Å. Atoms tagged 0 stayed where the potentials put them, and those tagged 2 moved as one body. The undoped stacks' and crystalline oxides' values were calculated beforehand in the DFT code, with the same PAW files. A threshold shift is the vacuum step of a blank, which is the same stack with a layer of HfO₂, less this stack's.", "check_against_measurements": "This method missed its check: for six elements, differences between mean shifts were 0.32 V off, where 0.25 was allowed and predicting no change gives 0.44. That supports a large change's direction, and not its size. The other quantities are unchecked. No measured shift was compared for Ca.", "limits": "There is no silicon channel, gate metal or fixed charge, and the layer was put at the interface by hand. The potentials have no explicit long-range electrostatics. PET-MAD's energies favour large dipoles more than r²SCAN's do, so it probably exaggerates differences between layers. The slab's free faces can set its gap. The melt's height is fixed by an assumed volume for each oxide, which the added thickness mostly repeats.", "note": "This is one small glass. Its step scatters from glass to glass by 0.6 to 1.2 V, depending on the layer, so only the mean of many is a prediction. A state's shares are as the DFT code divides it among the atoms, and another division would give other shares.", "zero_of_the_shifts": "The blank only adds HfO₂ to HfO₂, which should shift nothing, yet its vacuum step lies 0.26 ± 0.05 V from that of the stack with no layer, for an unknown cause. So the zero of these shifts is unsure by about that much, and those from the blank were mostly more negative than the measured ones.", "threshold_shift_of_all_cells_V": {"mean": -0.756, "standard_error": 0.079, "cells": 127, "mean_from_the_stack_with_no_layer": -0.495}, "r2SCAN": {"vacuum_step_hafnia_less_silica_eV": -0.217, "slab_gap_eV": 3.927, "highest_filled_state_shares": {"Si": 0.0, "O": 0.92, "Hf": 0.03, "Ca": 0.03, "Mg": 0.02}, "lowest_empty_state_shares": {"Si": 0.2, "O": 0.67, "Hf": 0.01, "Ca": 0.07, "Mg": 0.05}, "threshold_shift_V": -1.155, "largest_force_left_eV_per_angstrom": 0.057, "dopants": {"Ca": {"effective_coordination_number": 4.79, "oxygen_bond_angstrom": 2.352, "share_of_its_oxygens_on_Si": 0.52, "share_of_its_oxygens_on_Hf": 0.64}, "Mg": {"effective_coordination_number": 3.48, "oxygen_bond_angstrom": 1.979, "share_of_its_oxygens_on_Si": 0.57, "share_of_its_oxygens_on_Hf": 0.43}}, "Si_O_Si_bridges": 42, "oxygens_on_one_Si": 12, "O_O_bonds": 0}, "structure_from_the_learned_potentials": {"cell_angstrom": [10.5, 10.5, 28.0], "elements": "Si Si Si O Si O Si O O O O Si Si Si Si O O Si O Si Si O O Si O Si O O Si O O Si O Si O Si Si O Si Si Si O O O O O O O O Si O O O O Si O O O O O O O O O O O O O O O O O O Hf Hf O O O O O O O O O Hf O O O O O O O O Hf O O O Hf O Hf O O Hf O Hf Hf Hf O O O Hf O O Hf Hf O O Hf O O Hf Hf O O O Hf Hf O O Hf Hf O Hf O O O O Hf Hf O O Hf O O O O Ca Mg Ca O O Ca Ca O Ca Mg O O Ca O", "tags": "1011110001110111010111011010011010000100011100000101010010010000010101112111121121112221222121112212112211222222221122221121211112112121121212211111111111111111", "positions_angstrom": [[1.582, 6.6, 12.847], [4.583, 10.281, 5.99], [3.438, 7.591, 10.737], [6.582, 9.932, 12.124], [1.619, 10.065, 9.974], [8.214, 3.805, 9.982], [7.96, 3.932, 8.375], [3.571, 0.845, 5.232], [2.392, 4.998, 7.494], [1.279, 5.029, 12.535], [5.86, 6.478, 9.591], [10.179, 8.9, 11.695], [2.43, 1.911, 5.749], [4.961, 9.934, 11.953], [4.119, 2.369, 12.24], [2.658, 0.694, 9.569], [4.439, 0.126, 7.593], [1.081, 3.383, 12.298], [9.932, 1.533, 7.248], [9.047, 2.574, 10.808], [7.515, 9.048, 13.221], [2.363, 8.709, 10.384], [4.771, 2.489, 8.77], [3.411, 9.756, 14.664], [4.868, 3.679, 11.63], [3.667, 1.329, 8.394], [3.242, 6.447, 9.565], [2.744, 3.464, 5.321], [8.448, 7.494, 6.547], [7.505, 6.892, 16.129], [4.18, 9.5, 13.275], [3.612, 7.319, 6.277], [0.435, 2.831, 13.665], [7.721, 10.218, 5.808], [0.664, 5.128, 5.628], [2.115, 6.365, 8.325], [6.062, 6.389, 8.015], [8.976, 1.26, 9.712], [2.249, 4.91, 5.869], [8.604, 1.15, 8.102], [9.87, 1.815, 5.644], [2.506, 2.646, 12.02], [0.644, 9.505, 8.78], [7.308, 7.545, 12.782], [9.361, 3.34, 5.307], [0.924, 1.578, 5.18], [7.606, 2.42, 7.917], [9.434, 7.773, 7.824], [8.337, 8.736, 5.506], [10.4, 8.079, 9.002], [4.711, 6.505, 7.155], [4.536, 2.287, 13.796], [7.852, 10.403, 7.421], [4.488, 0.905, 11.508], [9.651, 4.77, 6.05], [9.295, 4.494, 7.623], [0.742, 6.694, 9.113], [6.132, 10.405, 5.463], [3.072, 6.178, 5.221], [8.476, 2.31, 12.261], [4.128, 8.732, 5.691], [7.008, 7.414, 7.24], [8.808, 6.131, 5.716], [6.715, 4.896, 8.005], [2.352, 7.602, 7.286], [1.825, 10.053, 14.487], [8.712, 0.802, 5.065], [0.508, 7.632, 12.186], [2.51, 1.845, 7.376], [4.766, 8.602, 10.93], [4.879, 6.926, 17.492], [9.435, 8.322, 10.33], [8.704, 1.642, 22.862], [0.89, 6.84, 18.737], [6.935, 10.23, 19.0], [6.969, 3.807, 14.761], [0.403, 1.638, 19.274], [8.674, 3.392, 20.907], [0.751, 3.108, 17.088], [5.243, 5.053, 19.362], [1.02, 8.628, 22.935], [3.424, 4.672, 15.62], [2.352, 5.476, 18.46], [1.479, 6.905, 14.416], [4.829, 5.13, 21.392], [8.708, 8.634, 22.871], [8.672, 10.381, 20.915], [9.795, 9.004, 15.567], [5.949, 3.383, 21.095], [3.459, 1.634, 22.874], [8.677, 6.892, 20.906], [5.815, 3.818, 17.15], [0.704, 6.886, 21.106], [1.424, 3.561, 18.913], [3.247, 0.156, 18.205], [0.009, 5.079, 19.326], [3.46, 8.625, 22.862], [7.418, 6.883, 22.488], [7.746, 8.303, 18.512], [10.084, 5.138, 21.393], [8.94, 1.623, 15.323], [3.213, 3.122, 18.138], [7.413, 3.388, 22.488], [3.425, 6.863, 20.914], [6.352, 6.873, 18.845], [1.383, 10.259, 18.835], [10.084, 8.633, 21.405], [3.419, 10.387, 20.917], [3.42, 3.374, 20.908], [3.458, 5.121, 22.868], [10.085, 1.635, 21.4], [1.018, 1.636, 22.93], [1.015, 5.136, 22.926], [7.416, 10.385, 22.496], [1.144, 8.356, 15.903], [6.15, 9.845, 17.136], [0.697, 3.385, 21.109], [2.169, 10.381, 22.505], [6.269, 8.631, 22.919], [0.698, 10.383, 21.122], [6.738, 3.53, 18.904], [4.059, 4.89, 17.458], [6.263, 5.134, 22.917], [9.085, 9.494, 12.721], [8.705, 5.142, 22.858], [7.794, 4.871, 16.308], [4.233, 9.102, 17.402], [2.133, 8.396, 17.85], [8.303, 3.092, 17.679], [2.168, 6.877, 22.498], [8.004, 8.766, 16.452], [0.32, 6.781, 16.874], [4.828, 1.635, 21.398], [0.783, 0.246, 17.018], [6.266, 1.64, 22.921], [8.502, 0.173, 17.822], [5.25, 8.779, 19.312], [4.836, 8.629, 21.395], [9.65, 1.699, 17.156], [5.944, 10.384, 21.111], [4.209, 0.252, 15.657], [2.168, 3.381, 22.496], [5.95, 6.88, 21.097], [0.127, 8.681, 19.353], [3.062, 6.908, 12.166], [7.227, 9.634, 14.68], [7.055, 7.909, 10.663], [5.182, 4.046, 9.787], [1.033, 4.876, 15.53], [0.607, 10.209, 11.297], [0.111, 3.103, 10.991], [6.296, 1.465, 15.204], [5.035, 4.529, 13.973], [7.615, 5.4, 18.42], [2.706, 1.748, 16.468], [8.849, 3.213, 14.04], [9.4, 4.637, 15.312], [3.366, 8.418, 15.607], [10.353, 0.566, 13.982], [6.159, 1.592, 19.239]]}, "structure_after_r2SCAN": {"cell_angstrom": [10.5, 10.5, 28.0], "elements": "Si Si Si O Si O Si O O O O Si Si Si Si O O Si O Si Si O O Si O Si O O Si O O Si O Si O Si Si O Si Si Si O O O O O O O O Si O O O O Si O O O O O O O O O O O O O O O O O O Hf Hf O O O O O O O O O Hf O O O O O O O O Hf O O O Hf O Hf O O Hf O Hf Hf Hf O O O Hf O O Hf Hf O O Hf O O Hf Hf O O O Hf Hf O O Hf Hf O Hf O O O O Hf Hf O O Hf O O O O Ca Mg Ca O O Ca Ca O Ca Mg O O Ca O", "tags": "1011110001110111010111011010011010000100011100000101010010010000010101112111121121112221222121112212112211222222221122221121211112112121121212211111111111111111", "positions_angstrom": [[1.724, 6.478, 12.747], [4.583, 10.281, 5.99], [3.56, 7.556, 10.673], [6.769, 9.809, 12.036], [1.698, 10.018, 9.96], [8.284, 3.792, 9.964], [7.96, 3.932, 8.375], [3.571, 0.845, 5.232], [2.392, 4.998, 7.494], [1.45, 4.913, 12.393], [5.838, 6.429, 9.593], [10.305, 8.805, 11.692], [2.43, 1.911, 5.749], [5.142, 9.849, 11.888], [4.224, 2.249, 12.188], [2.68, 0.693, 9.564], [4.439, 0.126, 7.593], [1.206, 3.267, 12.205], [9.932, 1.533, 7.248], [9.118, 2.54, 10.77], [7.679, 8.955, 13.182], [2.505, 8.688, 10.305], [4.771, 2.489, 8.77], [3.599, 9.586, 14.585], [4.954, 3.589, 11.618], [3.667, 1.329, 8.394], [3.264, 6.407, 9.524], [2.744, 3.464, 5.321], [8.448, 7.494, 6.547], [7.681, 6.792, 16.058], [4.418, 9.365, 13.219], [3.612, 7.319, 6.277], [0.58, 2.725, 13.582], [7.721, 10.218, 5.808], [0.664, 5.128, 5.628], [2.115, 6.365, 8.325], [6.062, 6.389, 8.015], [9.005, 1.23, 9.69], [2.249, 4.91, 5.869], [8.604, 1.15, 8.102], [9.87, 1.815, 5.644], [2.614, 2.497, 11.918], [0.702, 9.476, 8.768], [7.503, 7.447, 12.748], [9.361, 3.34, 5.307], [0.924, 1.578, 5.18], [7.606, 2.42, 7.917], [9.434, 7.773, 7.824], [8.337, 8.736, 5.506], [10.423, 8.074, 8.989], [4.711, 6.505, 7.155], [4.625, 2.139, 13.744], [7.852, 10.403, 7.421], [4.647, 0.808, 11.437], [9.651, 4.77, 6.05], [9.295, 4.494, 7.623], [0.742, 6.678, 9.099], [6.132, 10.405, 5.463], [3.072, 6.178, 5.221], [8.551, 2.264, 12.212], [4.128, 8.732, 5.691], [7.008, 7.414, 7.24], [8.808, 6.131, 5.716], [6.715, 4.896, 8.005], [2.352, 7.602, 7.286], [2.015, 9.833, 14.354], [8.712, 0.802, 5.065], [0.629, 7.503, 12.095], [2.51, 1.845, 7.376], [4.902, 8.547, 10.844], [5.062, 6.797, 17.406], [9.499, 8.296, 10.336], [8.915, 1.525, 22.764], [1.092, 6.717, 18.661], [7.138, 10.122, 18.932], [7.12, 3.665, 14.697], [0.575, 1.522, 19.173], [8.885, 3.276, 20.81], [0.938, 3.001, 17.009], [5.437, 4.933, 19.265], [1.231, 8.511, 22.838], [3.57, 4.481, 15.568], [2.559, 5.355, 18.409], [1.634, 6.741, 14.318], [5.04, 5.013, 21.294], [8.919, 8.517, 22.774], [8.882, 10.264, 20.818], [9.992, 8.856, 15.517], [6.16, 3.267, 20.998], [3.67, 1.518, 22.776], [8.888, 6.775, 20.808], [5.989, 3.676, 17.062], [0.915, 6.77, 21.008], [1.612, 3.45, 18.836], [3.418, 0.029, 18.116], [0.201, 4.963, 19.23], [3.671, 8.508, 22.764], [7.629, 6.766, 22.39], [7.918, 8.196, 18.431], [10.295, 5.021, 21.295], [9.113, 1.495, 15.256], [3.401, 2.998, 18.071], [7.624, 3.271, 22.39], [3.636, 6.747, 20.816], [6.535, 6.755, 18.758], [1.549, 10.148, 18.707], [10.295, 8.516, 21.307], [3.63, 10.27, 20.819], [3.631, 3.258, 20.81], [3.669, 5.004, 22.77], [10.296, 1.519, 21.302], [1.228, 1.519, 22.832], [1.226, 5.019, 22.828], [7.627, 10.268, 22.398], [1.335, 8.18, 15.814], [6.339, 9.763, 17.056], [0.908, 3.269, 21.012], [2.38, 10.265, 22.408], [6.48, 8.514, 22.822], [0.909, 10.266, 21.024], [6.92, 3.409, 18.825], [4.238, 4.762, 17.387], [6.474, 5.018, 22.819], [9.256, 9.403, 12.75], [8.916, 5.025, 22.761], [7.952, 4.763, 16.224], [4.421, 8.983, 17.322], [2.314, 8.277, 17.739], [8.471, 2.973, 17.591], [2.379, 6.761, 22.401], [8.182, 8.659, 16.387], [0.539, 6.608, 16.791], [5.039, 1.518, 21.3], [0.981, 0.171, 16.884], [6.477, 1.524, 22.823], [8.705, 0.061, 17.754], [5.439, 8.662, 19.212], [5.047, 8.512, 21.297], [9.829, 1.6, 17.083], [6.154, 10.268, 21.014], [4.36, 0.098, 15.588], [2.379, 3.265, 22.399], [6.161, 6.763, 20.999], [0.321, 8.56, 19.247], [3.194, 6.857, 12.093], [7.378, 9.542, 14.63], [7.166, 7.771, 10.658], [5.162, 4.055, 9.784], [1.185, 4.719, 15.443], [0.724, 10.121, 11.3], [0.199, 3.023, 10.917], [6.464, 1.345, 15.25], [5.175, 4.351, 13.93], [7.79, 5.28, 18.325], [2.915, 1.67, 16.379], [8.977, 3.09, 13.977], [9.548, 4.528, 15.219], [3.577, 8.246, 15.516], [10.575, 0.437, 13.995], [6.33, 1.476, 19.147]]}, "run_times": ["melt and quench of 2 cells with the learned potential PET-MAD, 64 runs (160 atoms): 1,933 to 5,438 s each on 4 vCPUs (AMD EPYC, Intel Xeon).", "r²SCAN relaxation, 127 runs (160 atoms): 93 to 488 s each on 16 vCPUs (AMD EPYC, Intel Xeon).", "HSE06 single point, 4 runs (160 atoms): 426 to 916 s each on 16 vCPUs (AMD EPYC, Intel Xeon)."]}